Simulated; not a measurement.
{"formula": "Y2AuP2O", "space_group": "C2/m", "property": "relaxed structure and formation energy", "method": {"name": "r²SCAN", "program": "dft", "known_error": "On compounds other than oxides and halides in our tests, it missed measured formation enthalpies by 0.06 eV per atom and volumes by 1.6% on average. Its competing phases and elements may have used any of our builds. Put on one zero, their energies agreed within 0.13 meV per atom in nine of ten, but about one magnetic run in fifty ended in another state."}, "notes": ["The values with spin–orbit coupling rest on a further run, with no atom moved. All the others leave it out.", "The hull is built from a list of measured and predicted phases of these elements, in the same method. Most of those were relaxed by a learned potential and then loosely by DFT, which in a few left the potential's cell as it was.", "In our tests the cohesive energies of 22 transition metals missed by 0.4 eV per atom on average, and a compound carries its elements' errors in proportion.", "The states at the Fermi level are averaged over about 0.1 eV.", "A label such as Y1 counts that element's sites, in the structure's order.", "Our list of phases has no other structure of this formula, so none was compared."], "caution": "Some of these results are doubtful; see the notes after them.", "values": {"formation_energy_eV_per_atom": -1.874, "energy_above_hull_meV_per_atom": 68, "cohesive_energy_eV_per_atom": 5.42, "band_gap_eV": 0.0, "states_at_fermi_level_per_eV_per_atom": 0.05, "unenhanced_sommerfeld_coefficient_mJ_per_K2_per_mol_of_atoms": 0.11, "density_g_per_cm3": 6.7, "volume_Å3_per_atom": 18.69, "magnetic_order": "none", "formation_energy_with_spin_orbit_eV_per_atom": -1.883, "band_gap_with_spin_orbit_eV": 0.0, "states_at_fermi_level_with_spin_orbit_per_eV_per_atom": 0.05, "dimensions_of_bonding": 3, "is_polar": false, "nearest_neighbours_Å": {"P–P": 2.21, "Y–O": 2.26, "Au–P": 2.39}, "neighbours": {"Y1": "3 O (1 at 2.28 and 2 at 2.29 Å), 4 P (1 at 2.88, 2 at 3.08 and 1 at 3.31 Å) and 2 Au at 3.22 Å [1 more P at 3.60 Å]", "Y2": "1 O at 2.26 Å, 5 P (4 at 2.89 and 1 at 3.14 Å) and 3 Au (1 at 3.10 and 2 at 3.24 Å) [2 more P at 3.46 Å]", "Au": "3 P (2 at 2.39 and 1 at 2.42 Å) and 5 Y (1 at 3.10, 2 at 3.22 and 2 at 3.24 Å) [AuP₃ trigonal plane]", "P1": "2 Au at 2.39 Å (119° apart) and 5 Y at 2.88 to 3.31 Å", "P2": "1 P at 2.21 Å, 1 Au at 2.42 Å (P–P–Au 103°) and 4 Y (2 at 2.89 and 2 at 3.08 Å)", "O": "4 Y (1 at 2.26, 1 at 2.28 and 2 at 2.29 Å)"}, "shortest_distances_of_other_pairs_Å": {"Y–Y": 3.53}, "lowest_mixture_of_other_formulas": [{"formula": "YP", "space_group": "Fm-3m", "share_of_atoms": 0.444, "formation_energy_eV_per_atom": -1.872, "structure_is_from": "the Materials Project"}, {"formula": "Y2O3", "space_group": "Ia-3", "share_of_atoms": 0.278, "formation_energy_eV_per_atom": -3.871, "structure_is_from": "the Materials Project"}, {"formula": "AuP", "space_group": "Imma", "share_of_atoms": 0.222, "formation_energy_eV_per_atom": -0.157, "structure_is_from": "Alexandria"}, {"formula": "Au", "share_of_atoms": 0.056}], "energy_above_that_mixture_meV_per_atom": 68}, "structure": {"cell": {"a": 14.858, "b": 4.118, "c": 9.523, "beta": 129.66}, "sites": [["Y", "4i", 0.1367, 0, 0.3223], ["Y", "4i", 0.1839, 0, 0.7406], ["Au", "4i", 0.4216, 0, 0.1347], ["P", "4i", 0.1467, 0, 0.0302], ["P", "4i", 0.4421, 0, 0.5348], ["O", "4i", 0.2809, 0, 0.6307]], "relaxed_in": "r²SCAN", "before_relaxation": {"source": "a guess, made by putting other elements into another crystal's structure, and relaxing or resizing it with learned potentials", "space_group": "C2/m", "cell": {"a": 14.764, "b": 4.12, "c": 9.754, "beta": 130.64}, "sites": [["Y", "4i", 0.1355, 0, 0.3186], ["Y", "4i", 0.1795, 0, 0.7301], ["Au", "4i", 0.4104, 0, 0.1278], ["P", "4i", 0.1509, 0, 0.0412], ["P", "4i", 0.4484, 0, 0.5456], ["O", "4i", 0.2791, 0, 0.6265]]}}, "notes_on_the_results": {"notes": ["DFT reaches this structure both by itself and after a learned potential has taken the relaxation's first steps. No distortion of lower symmetry was looked for, except any that an order of spins or orbitals brings, so the crystal may be unstable against one.", "In a separate calculation of its elastic constants at 0 K, a strain lowered the structure's energy, so it came out mechanically unstable. These values are for it undistorted.", "Through its 4 P and 3 O, Y1 shares a face with 1 Y, edges with 7 Y and 2 Au, and corners with 6 Y and 2 Au. Through its 5 P and 1 O, Y2 shares a face with 1 Y, edges with 6 Y and 1 Au, and corners with 6 Y (Y–P–Y 86 to 174°) and 6 Au. Through its 3 P, Au shares edges with 3 Y, and corners with 8 Y and 2 Au (Au–P–Au 119°).", "The formation energy is relative to hcp Y (ferromagnetic in r²SCAN, unlike the real metal; the moments lower that metal by about 40 meV per Y atom), fcc Au, black P (measured enthalpies usually start from red P or else from white P, which lies higher) and O₂ molecules.", "No lower state came from starting with parallel spins.", "It has no gap, as the valence and conduction bands overlap, by at least 0.33 eV.", "With spin–orbit coupling it has no gap, as the valence and conduction bands overlap by at least 0.29 eV. Without it there is none, as they overlap by at least 0.33 eV. The two overlaps come from different k-points, so a change in them needn't all be the coupling's.", "Its bands, in r²SCAN, touch or overlap only slightly, and that functional can close a real gap."]}, "run_times": {"relaxation_and_ground_state": ["The learned potential PET-MAD, first guess at the structure, which DFT may not use (12 atoms): 13 s on 4 vCPUs (AMD EPYC).", "r²SCAN single point, 3 runs (12 atoms): from 11 s (135 k-points, light settings) to 16 s (48 k-points, spin-polarised) on 4 vCPUs (AMD EPYC), summing to 41 s.", "r²SCAN single point, 3 runs (12 atoms): from 4 s (135 k-points, spin-polarised, light settings) to 10 s (432 k-points) on 16 vCPUs (AMD EPYC), summing to 23 s.", "r²SCAN relaxation, 3 runs (12 atoms): from 9 s (160 k-points, 2 steps) to 26 s (180 k-points, 12 steps) on 16 vCPUs (AMD EPYC), summing to 44 s.", "r²SCAN single point with band energies, 3 runs (12 atoms, 192 k-points): from 8 s (bands at 20 k-points) to 11 s (bands at 309 k-points) on 16 vCPUs (AMD EPYC), summing to 27 s.", "r²SCAN single point with density of states (12 atoms, 81 k-points, 648-point k-mesh for the density of states): 9 s on 16 vCPUs (AMD EPYC).", "r²SCAN+SOC single point with density of states (12 atoms, 81 k-points, 648-point k-mesh for the density of states): 38 s on 16 vCPUs (AMD EPYC).", "r²SCAN+SOC single point with band energies (12 atoms, 81 k-points, bands at 14 k-points): 12 s on 16 vCPUs (AMD EPYC).", "Together these used 44 vCPU-minutes."]}}